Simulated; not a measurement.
{"formula": "AgIn2Sn", "space_group": "P-3m1", "property": "optical response and colour of a metal", "method": {"name": "r²SCAN", "program": "dft", "known_error": "In our tests on 21 metals, its reflectance near 633 nm missed the measured one by 4 percentage points in the median, but by 19 to 28 in copper, TiN and AuAl₂, and in an earlier test by 38 in VN."}, "notes": ["The spectrum is that of independent particles, without local fields or spin–orbit coupling. The free electrons' damping isn't calculated, but taken as 0.1 eV. The transitions between bands are smeared by 0.1 eV, and their lifetimes, which would smooth peaks and dips, are left out.", "A reflectance is a flat surface's at normal incidence, and the colour is that of its mirror reflection in daylight. They and ε are means over polarisations. The film is free-standing and has that mean ε, and the sunlight is AM1.5G. The sphere is far smaller than the wavelength, and a value for a range is a mean over photon energy.", "r²SCAN puts the filled d bands of Ag too high, so any transitions from them begin too low, in a true metal by some tenths of an eV.", "The lowest plasmon is taken as the first energy at which ε₁ rises through zero with an ε₂ under 2, or under 5 if that zero is sharp. The strongest peak of energy loss can lie far higher. Over 8 eV ε₁ often grazes zero, so the plasmon can be many eV wide, and another zero could have counted. Its energy hasn't been tested against measurement.", "The remaining notes are on the crystal's structure and ground state.", "r²SCAN puts grey tin, the reference for Sn, about 0.1 eV per atom too far below white tin, the metal (against the real difference in Mehl et al., arXiv:2010.07168). So a metal's formation energy can be about 0.1 eV too high for each Sn atom, as our fit to measured intermetallics also finds, with a wide scatter. That changes its energy above the hull only where elemental Sn is a competing phase."], "structure": {"cell": {"a": 4.575, "c": 5.693}, "sites": [["Ag", "1a", 0, 0, 0], ["In", "2d", "1/3", "2/3", 0.2168], ["Sn", "1b", 0, 0, 0.5]], "relaxed_in": "r²SCAN", "starting_structure": "a calculated one from the Alexandria database"}, "values": {"unscreened_plasma_energy_of_free_electrons_eV": 7.45, "least_unscreened_plasma_energy_over_polarisations_eV": 7.15, "polarisation_of_plasmon_and_onset": "along c", "lowest_plasmon_eV": 11.21, "interband_onset_eV": null, "reflectance_percent": {"450 nm": 80, "550 nm": 81, "633 nm": 83, "650 nm": 84}, "permittivity_at_633_nm": {"ε1": -26, "ε2": 15}, "interband_ε2": {"0.5 eV": 112, "0.75 eV": 59, "1 eV": 42, "1.25 eV": 48, "1.5 eV": 33, "2 eV": 14, "3 eV": 5.8, "5 eV": 2.8}, "plasmonic_quality_−ε1/ε2_at_633_nm": 1.7, "colour_CIELAB": {"L*": 92, "a*": 0, "b*": 1, "C*": 1}, "sunlight_absorbed_by_an_opaque_piece_percent": 17, "daylight_through_a_10_nm_film_percent": 21, "width_of_hyperbolic_range_eV": 0.0, "absorption_of_a_small_sphere_in_water_um2_per_um3": {"400 to 700 nm": 9.7, "700 to 1350 nm": 1.9}, "mean_interband_ε2_from_800_to_2500_nm": 54}, "ground_state": {"method": "r²SCAN", "program": "dft", "energy_above_hull_meV_per_atom": 97, "magnetic_order": "none"}, "notes_on_the_results": {"notes": ["The free electrons' plasma energy is 7.45 eV (7.1 across c and 8.0 along c). The plasmon is given for light polarised along c, where the crystal conducts best. With the transitions between bands, the lowest plasmon lies at 11.21 eV, where that polarisation's ε₁ rises through zero and ε₂, with the free electrons' part, is 0.64.", "For light polarised along c, the ε₂ of the transitions between bands is already over 1 at 0.3 eV, the lowest energy that is looked at, so no onset is given. A clear window, in which it stays under 1 just above the plasmon, is looked for only where the plasmon lies under 5 eV.", "At 633 nm, depending on the polarisation, it reflects 82% across c and 85% along c, a contrast of 3 points.", "The absorption of a small sphere of it in water has no strong, clear peak between 0.5 and 5 eV, but rises to 173 μm² per μm³ by 5 eV. The sphere's plasmon needs ε₁ near −3.5 and a small ε₂."]}, "run_times": {"this_property": ["r²SCAN single point with independent-particle optics (4 atoms, 800 k-points, 61 bands, k·p interpolation between the k-points): 64 s on 4 vCPUs (Intel Xeon)."]}}